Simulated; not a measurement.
{"formula": "TiNiH3", "space_group": "Cmcm", "property": "relaxed structure and formation energy", "method": {"name": "r²SCAN", "program": "dft", "known_error": "On compounds other than oxides and halides in our tests, it missed measured formation enthalpies by 0.06 eV per atom and volumes by 1.6% on average. Its competing phases and elements may have used any of our builds. Put on one zero, their energies agreed within 0.13 meV per atom in nine of ten, but about one magnetic run in fifty ended in another state."}, "notes": ["A learned potential took the relaxation's first steps, and DFT finished it. No distortion of lower symmetry was looked for, except any that an order of spins or orbitals brings, so the crystal may be unstable against one.", "The hull is built from a list of measured and predicted phases of these elements, in the same method. Most of those were relaxed by a learned potential and then loosely by DFT, which in a few left the potential's cell as it was.", "In our tests the cohesive energies of 22 transition metals missed by 0.4 eV per atom on average, and a compound carries its elements' errors in proportion.", "The states at the Fermi level are averaged over about 0.1 eV.", "The formation energy leaves out zero-point energy, which matters with so much hydrogen.", "A label such as H1 counts that element's sites, in the structure's order.", "The formation energy is relative to ω-Ti (lower in r²SCAN than its usual form), ferromagnetic fcc Ni and H₂ molecules.", "Our list of phases has no other structure of this formula, so none was compared."], "structure": {"cell": {"a": 3.283, "b": 9.977, "c": 4.151}, "sites": [["Ti", "4c", 0, 0.1433, 0.25], ["Ni", "4c", 0, 0.4306, 0.25], ["H", "4c", 0, 0.9359, 0.25], ["H", "8f", 0, 0.3106, 0.5091]], "relaxed_in": "r²SCAN", "before_relaxation": {"source": "a calculated one, made by putting other elements into a structure from the Materials Project or the Crystallography Open Database and relaxing it with the learned potential PET-OMat", "space_group": "Cmcm", "cell": {"a": 3.312, "b": 9.969, "c": 4.157}, "sites": [["Ti", "4c", 0, 0.1444, 0.25], ["Ni", "4c", 0, 0.4297, 0.25], ["H", "4c", 0, 0.9366, 0.25], ["H", "8f", 0, 0.3088, 0.5142]]}}, "values": {"formation_energy_eV_per_atom": -0.352, "energy_above_hull_meV_per_atom": 0, "cohesive_energy_eV_per_atom": 3.62, "band_gap_eV": 0.0, "states_at_fermi_level_per_eV_per_atom": 0.32, "unenhanced_sommerfeld_coefficient_mJ_per_K2_per_mol_of_atoms": 0.75, "density_g_per_cm3": 5.35, "volume_Å3_per_atom": 6.8, "magnetic_order": "none", "dimensions_of_bonding": 3, "is_polar": false, "nearest_neighbours_Å": {"Ni–H": 1.61, "Ti–H": 1.98}, "neighbours": {"Ti": "9 H at 1.98 to 2.22 Å, 7 Ni (2 at 2.68, 4 at 2.75 and 1 at 2.87 Å) and 6 Ti (2 at 3.28 and 4 at 3.40 Å)", "Ni": "4 H (2 at 1.61 and 2 at 1.64 Å), 2 Ni at 2.49 Å and 7 Ti (2 at 2.68, 4 at 2.75 and 1 at 2.87 Å)", "H1": "2 Ni at 1.64 Å (176° apart) and 3 Ti (1 at 2.07 and 2 at 2.22 Å)", "H2": "1 Ni at 1.61 Å and 3 Ti (2 at 1.98 and 1 at 1.99 Å)"}, "lowest_mixture_of_other_formulas": [{"formula": "TiH2", "space_group": "I4/mmm", "share_of_atoms": 0.4, "formation_energy_eV_per_atom": -0.544, "structure_is_from": "the Materials Project"}, {"formula": "H2", "share_of_atoms": 0.333}, {"formula": "TiNi3", "space_group": "P6_3/mmc", "share_of_atoms": 0.267, "formation_energy_eV_per_atom": -0.465, "structure_is_from": "the Materials Project"}], "energy_above_that_mixture_meV_per_atom": -11}, "notes_on_the_results": {"notes": ["Through its 9 H, Ti shares edges with 8 Ti and 5 Ni, and corners with 2 Ti and 2 Ni. Through its 4 H, Ni shares edges with 5 Ti, and corners with 2 Ti and 2 Ni (Ni–H–Ni 176°).", "The relaxed crystal is itself among the listed phases, one built by analogy with a form of ZrNiH₃.", "No lower state came from starting with parallel or opposed spins."]}, "run_times": {"relaxation_and_ground_state": ["The learned potential PET-OMat, first guess at the structure, which DFT may not use (10 atoms): 7 s on 4 vCPUs (Intel Xeon).", "r²SCAN single point, 13 runs: from 5 s (10 atoms, 540 k-points, light settings) to 33 s (20 atoms, 240 k-points, spin-polarised, light settings) on 4 vCPUs, summing to 3.9 min.", "r²SCAN single point, 4 runs (spin-polarised, light settings): from 6 s (10 atoms, 480 k-points) to 10 s (20 atoms, 270 k-points) on 16 vCPUs, summing to 35 s.", "r²SCAN relaxation (10 atoms, 576 k-points, 8 steps): 35 s on 4 vCPUs (AMD EPYC 7R32).", "r²SCAN single point with band energies (10 atoms, 648 k-points, bands at 490 k-points): 13 s on 4 vCPUs (Intel Xeon Platinum 8488C).", "Together these used 29 vCPU-minutes."]}}